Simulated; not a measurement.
{"material": "amorphous Si₅₈Ge₃₀Zr₁₂ oxide", "family": "silicate glasses and oxynitrides", "design": {"base": "Si", "second": "Ge", "second_percent": 30, "third": "Zr", "third_percent": 12, "fourth": null, "fourth_percent": 0, "nitrogen": 0}, "nominal_atomic_percent": {"Ge": 10.0, "O": 66.67, "Si": 19.33, "Zr": 4.0}, "method": "One cell of this glass, which learned potentials quenched from the melt and DFT then relaxed. One cell's values scatter about the glass's. Springs kept the hot anions from pairing. So fast a quench leaves more disorder than a real glass has, and the composition may really crystallise or unmix. VASP then calculated the cells in r²SCAN+rVV10 at one k-point, without spin. A cell counts as relaxed if no force is over 0.15 eV/Å. A learned potential proposes how the ions follow a strain or a field, and directions in which it slides are pinned. That can leave one cell's modulus a fifth too high. The moduli are Voigt's averages, an upper bound. Neighbours are counted within 1.32 times the cation's usual distance to its three nearest anions, and their means are over the cations. The mean bond length averages each kind of bond's median. The formation energy is from the elements' crystals and molecules, whose runs had their own cutoff and k-meshes, with no correction. The electrons' responses are plain r²SCAN's. The spectrum is of independent electrons on a finer mesh, with the empty bands raised by HSE06's shift. Tauc's line is fitted where α is 30,000 to 200,000 per cm, and no gap is given where it ends well below the cells' lowest transitions. The index is at 633 nm, from ε∞ in a finite field, with that spectrum's dispersion.", "check_against_measurements": {"summary": "Against measurements on dense films and bulk glasses of oxides and oxynitrides, this method's mean error, and its root-mean-square error in a change, were: density 1% low and 5% (45 cases); Young's modulus 18% low and 21% (29 cases); index 1% high and 3% (34 cases); dielectric constant κ 3% low and 37% (76 cases); Tauc gap 13% low and 23% (31 cases, and 1 with no value). Over amorphous materials of all sorts, they were 1% high and 2% for 50 bond lengths, and 1% high and 13% for 53 coordination numbers. No formation energy or thermal conductivity was compared.", "properties": {"density": {"bar": "met", "least_change_taken_as_resolved": "12%"}, "Young's modulus": {"bar": "missed, with an error in a change of 21% (23% among films), against a bar of 11% and 64% for predicting no change", "least_change_taken_as_resolved": "26%"}, "refractive index": {"bar": "missed, with an error in a change of 4.1% among films, against a bar of 3.5% and 19% for predicting no change", "least_change_taken_as_resolved": "7%"}, "dielectric constant κ": {"bar": "missed, with an error in a change of 37% (45% among films), against a bar of 15% and 90% for predicting no change", "least_change_taken_as_resolved": "57%"}, "Tauc gap": {"bar": "missed, with an error in a change of 23%, against a bar of 9% and 39% for predicting no change", "least_change_taken_as_resolved": "26%"}, "mean bond length": {"bar": "missed, with an error in a change of 2.7% among films, against a bar of 2% and 22% for predicting no change", "least_change_taken_as_resolved": "4%"}, "mean coordination number": {"bar": "missed, with an error in a change of 13% (15% among films), against a bar of 10% and 69% for predicting no change", "least_change_taken_as_resolved": "17%"}}}, "atoms_in_the_cell": {"Ge": 10, "O": 66, "Si": 19, "Zr": 4}, "density_g_per_cm3": 2.987, "youngs_modulus_gpa": 57.963, "mean_coordination": 4.121, "mean_bond_length_angstrom": 1.713, "formation_energy_ev_per_atom": -2.669, "static_dielectric_constant": 5.162, "refractive_index": 1.583, "tauc_gap_ev": 6.171, "bulk_modulus_gpa": 34.265, "shear_modulus_gpa": 23.793, "electronic_dielectric_constant": 2.466, "hse06_gap_between_levels_at_gamma_ev": 5.885, "failures": [], "structure_from_the_learned_potential": {"cubic_cell_side_angstrom": 11.549, "positions_angstrom": {"Ge": [[0.563, 1.999, 11.294], [7.489, 2.754, 1.944], [5.143, 4.646, 3.171], [11.463, 3.002, 6.073], [1.792, 7.654, 0.673], [6.294, 6.487, 0.702], [2.461, 8.194, 9.387], [9.064, 3.102, 10.703], [3.281, 11.081, 6.918], [9.436, 5.907, 0.44]], "O": [[8.86, 9.003, 6.925], [5.984, 5.039, 4.627], [8.867, 4.668, 5.227], [6.148, 5.77, 10.673], [6.007, 8.189, 0.515], [3.736, 2.69, 0.579], [0.014, 9.403, 4.053], [0.152, 1.699, 7.199], [1.505, 3.42, 5.428], [7.881, 4.237, 7.498], [10.656, 5.519, 1.619], [1.915, 8.064, 5.184], [10.661, 11.202, 5.833], [9.435, 9.078, 1.657], [3.248, 11.265, 8.651], [10.676, 4.222, 7.069], [10.466, 9.867, 10.752], [0.534, 1.594, 1.445], [3.374, 2.116, 9.626], [9.529, 4.787, 10.649], [9.662, 11.015, 3.405], [8.678, 8.744, 4.328], [0.874, 4.328, 3.118], [4.384, 0.585, 6.127], [6.733, 1.768, 7.345], [6.088, 3.51, 9.267], [5.801, 3.137, 2.409], [10.322, 2.564, 4.816], [1.292, 9.476, 9.632], [3.867, 4.612, 10.181], [3.742, 11.528, 11.207], [8.48, 2.412, 9.229], [6.767, 7.865, 5.932], [4.029, 8.795, 9.866], [8.719, 3.527, 2.881], [10.424, 2.078, 11.001], [10.693, 8.331, 8.608], [3.495, 4.424, 3.755], [2.429, 2.181, 3.227], [5.163, 5.857, 1.907], [7.682, 1.021, 1.958], [7.133, 10.561, 5.663], [7.902, 6.049, 1.276], [3.133, 8.69, 1.063], [0.084, 6.788, 3.731], [5.336, 5.721, 8.14], [2.341, 7.564, 7.78], [1.579, 11.127, 6.507], [1.515, 3.454, 10.975], [7.709, 3.127, 0.27], [0.546, 0.42, 3.8], [7.655, 2.169, 4.827], [1.319, 0.707, 10.378], [2.597, 0.015, 2.095], [5.584, 11.169, 1.14], [9.844, 7.418, 11.248], [11.06, 7.761, 6.081], [1.713, 6.27, 1.703], [9.233, 6.419, 7.317], [7.286, 10.08, 2.734], [3.769, 9.442, 6.544], [5.541, 0.573, 3.446], [0.343, 8.569, 1.004], [11.116, 10.966, 8.378], [4.064, 6.907, 5.879], [1.955, 7.022, 10.595]], "Si": [[6.593, 11.461, 2.394], [1.437, 1.004, 2.625], [8.821, 9.681, 3.014], [8.843, 3.203, 4.48], [5.347, 4.933, 9.544], [0.412, 5.76, 2.529], [7.254, 2.938, 8.302], [11.004, 10.898, 4.29], [2.907, 0.592, 9.944], [2.096, 3.64, 3.912], [3.136, 3.287, 10.727], [0.126, 0.089, 7.023], [0.373, 7.996, 4.757], [10.404, 8.764, 0.401], [11.26, 9.673, 9.335], [9.965, 7.875, 7.246], [7.802, 9.079, 5.696], [3.013, 8.019, 6.358], [9.21, 4.89, 6.804]], "Zr": [[4.157, 1.084, 1.623], [4.57, 9.501, 0.073], [5.801, 6.206, 6.248], [6.327, 0.814, 5.626]]}}, "structure_relaxed_by_dft": {"cubic_cell_side_angstrom": 11.423, "positions_angstrom": {"Ge": [[0.516, 1.981, 11.168], [7.434, 2.721, 1.91], [5.108, 4.608, 3.135], [11.361, 2.989, 6.068], [1.834, 7.549, 0.683], [6.269, 6.458, 0.718], [2.457, 8.069, 9.255], [8.924, 3.029, 10.52], [3.216, 10.925, 6.783], [9.354, 5.804, 0.389]], "O": [[8.786, 8.943, 6.925], [6.012, 4.914, 4.575], [8.818, 4.671, 5.167], [6.126, 5.733, 10.569], [6.037, 8.162, 0.506], [3.594, 2.728, 0.591], [11.408, 9.298, 4.045], [0.211, 1.678, 7.174], [1.535, 3.425, 5.45], [7.678, 4.233, 7.362], [10.612, 5.363, 1.501], [1.902, 7.893, 5.063], [10.462, 11.122, 5.796], [9.333, 8.9, 1.681], [3.254, 11.19, 8.504], [10.518, 4.156, 7.09], [10.381, 9.787, 10.701], [0.513, 1.6, 1.451], [3.278, 2.183, 9.487], [9.407, 4.71, 10.443], [9.528, 10.903, 3.357], [8.593, 8.632, 4.34], [0.861, 4.24, 3.122], [4.245, 0.579, 5.924], [6.506, 1.777, 7.228], [5.952, 3.481, 9.195], [5.73, 3.099, 2.339], [10.247, 2.549, 4.782], [1.339, 9.398, 9.535], [3.771, 4.665, 10.115], [3.736, 0.043, 11.043], [8.342, 2.363, 9.032], [6.692, 7.788, 5.936], [4.04, 8.669, 9.687], [8.676, 3.522, 2.815], [10.244, 1.971, 10.871], [10.636, 8.219, 8.574], [3.484, 4.393, 3.764], [2.439, 2.139, 3.234], [5.11, 5.856, 1.91], [7.672, 0.993, 1.95], [7.05, 10.474, 5.621], [7.855, 5.951, 1.295], [3.168, 8.613, 1.02], [11.42, 6.691, 3.65], [5.238, 5.715, 8.082], [2.312, 7.424, 7.654], [1.496, 10.889, 6.448], [1.389, 3.48, 10.824], [7.579, 3.071, 0.22], [0.551, 0.422, 3.802], [7.576, 2.185, 4.748], [1.292, 0.694, 10.256], [2.574, 0.0, 2.042], [5.576, 11.086, 1.054], [9.751, 7.326, 11.09], [10.937, 7.62, 6.043], [1.769, 6.171, 1.728], [9.087, 6.362, 7.321], [7.174, 9.922, 2.712], [3.744, 9.294, 6.438], [5.485, 0.574, 3.369], [0.372, 8.436, 1.038], [10.945, 10.86, 8.339], [4.062, 6.754, 5.754], [1.931, 6.912, 10.471]], "Si": [[6.551, 11.324, 2.334], [1.43, 0.988, 2.611], [8.712, 9.541, 3.008], [8.783, 3.204, 4.417], [5.255, 4.925, 9.478], [0.425, 5.654, 2.485], [7.076, 2.92, 8.181], [10.854, 10.795, 4.268], [2.872, 0.638, 9.79], [2.099, 3.594, 3.919], [3.017, 3.334, 10.609], [0.085, 0.077, 6.978], [0.342, 7.868, 4.695], [10.313, 8.639, 0.429], [11.169, 9.581, 9.289], [9.871, 7.788, 7.229], [7.725, 8.998, 5.699], [3.004, 7.86, 6.234], [9.081, 4.853, 6.764]], "Zr": [[4.115, 1.103, 1.562], [4.586, 9.432, 11.42], [5.803, 6.082, 6.206], [6.208, 0.83, 5.496]]}}, "run_times": ["melt and quench on the learned potential PET-MAD-S 1.6 (with VASP's single points, to correct its pressure), 6 runs (99 to 102 atoms): 6,222 to 9,778 s each on 4 vCPUs (Intel Xeon).", "r²SCAN+rVV10 relaxation in VASP, 6 runs (99 to 102 atoms): 597 to 1,564 s each on 16 vCPUs (AMD EPYC, Intel Xeon).", "r²SCAN response to a field in VASP, 4 runs (99 to 102 atoms): 1,036 to 3,327 s each on 16 vCPUs (AMD EPYC, Intel Xeon).", "r²SCAN response to a field in VASP (again, by damped steps, as the Born charges had missed their sum rule), 2 runs (99 atoms): 2,023 to 2,431 s each on 16 vCPUs (AMD EPYC).", "r²SCAN+rVV10 force constants in VASP, 4 runs (99 to 102 atoms): 1,249 to 1,879 s each on 16 vCPUs (AMD EPYC).", "r²SCAN+rVV10 elastic constants in VASP, 5 runs (99 to 102 atoms): 1,702 to 2,942 s each on 16 vCPUs (AMD EPYC, Intel Xeon).", "HSE06 levels in VASP, 4 runs (99 to 102 atoms): 169 to 314 s each on 16 vCPUs (AMD EPYC, Intel Xeon).", "r²SCAN optical spectrum in VASP, 4 runs (99 to 102 atoms): 499 to 917 s each on 16 vCPUs (AMD EPYC, Intel Xeon).", "r²SCAN+rVV10 elastic constants in VASP, with no result: 3,984 s on 16 vCPUs (AMD EPYC)."]}